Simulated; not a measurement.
{"subject": "A step of wet etching: the Ge–O bond of Ge(OH)₂F–OSiH₃, attacked in water by HF₂⁻, with 3 further water molecules", "context": "The cluster is a free molecule that stands for one site of SiGe's oxide, with no lattice to hold it. The etchant is met in buffered and dilute HF. Clusters and etchants are crossed systematically, so this needn't be a workable etch, and one step's rate isn't a film's etch rate.", "cluster_smiles": "[OH][Ge:1]([OH])([F])[O:2][SiH3]", "etchant_smiles": "[F-:3].F", "numbered_atoms": "1 is the centre, 2 leaves it, and 3 or an atom like it attacks. Protons on N, O, S and halogens are free to move, so the names are of the starting forms.", "total_charge": -1, "method": {"search": "A learned potential (OrbMol-v2), with a correction for the solvent that we fitted to DFT, searched at random for the complexes, intermediates and saddles, with protons passing directly or by way of the other molecules. It kept only paths on which the named etchant breaks the named bond, though a water may bind the centre too, and which leave the cluster's other bonds whole. So an attack by another of the molecules, on another bond or on a capping group may be faster. Most of that search ran on a quicker network that we taught to copy the potential, which then refined the lowest. All structures are closed shells, so no path by way of radicals, or of the solid's own electrons and holes, was searched.", "structures_and_vibrations": "B3LYP-D4 in PySCF, in a C-PCM continuum of water with SMD's radii (but at least 2 Å for metals), then converged the lowest candidates, followed each saddle downhill to both its ends by relaxations in short steps, and gave the vibrations, by differences of its forces. Its basis is def2-SVP on H to F, and def2-TZVP on heavier atoms without the main groups' f functions, with diffuse functions on N, chalcogens and halogens. Every structure, vibration and energy here is from DFT or beyond. ", "energies": "Final energies are single points by PySCF, in the def2-TZVPD basis with density fitting, in SMD's continuum of water at 25 °C, with SMD18's radii for Br and I and at least 2 Å for each metal. Elements past Kr have def2's scalar-relativistic core potentials, and there is no other relativity, no spin–orbit coupling and no counterpoise correction. The second continuum is C-PCM, with 1.2 times the van der Waals radii (1.32 Å for H, and at least 2.4 Å for metals) and no surface tensions. The values in a vacuum are on the same structures. There most ions with two or more negative charges don't bind their last electrons, which only the basis holds in. CCSD(T) is a composite estimate of its basis limit in a vacuum, with ωB97M-V's solvation energy added: Hartree–Fock in quadruple zeta, MP2's correlation extrapolated from triple and quadruple zeta (both by PySCF), and Psi4's DLPNO-CCSD(T) less its local MP2 in triple zeta, with its normal cut-offs, but for a tight one on pairs and looser ones on triples. The bases are jun-cc-pV(n+d)Z for H, B to F and Al to Cl, cc-pwCVnZ for the d block, and aug-cc-pwCVnZ less its highest diffuse shell for the heavier p block, with core potentials from Cu on. The d block's outer cores and the heavier p block's d shells are correlated, and other cores are frozen. On 14 small reactions of ours, the local approximation was 0.014 eV (0.6% of their mean size) from canonical CCSD(T) on average, and at most 0.04 eV (3%), and bound every complex a little too weakly.", "charges_and_bond_orders": "Charges, Wiberg's bond orders (both in intrinsic atomic orbitals) and frontier levels are ωB97M-V's in SMD. Atoms are numbered by their lines in that point's own structure, and angles are in degrees.", "free_energies": "A free energy adds to each method's energy the zero-point and thermal terms of a rigid rotor and harmonic oscillator, with Grimme's free-rotor entropy for soft modes, at 1 mol/L. Each state is the lowest arrangement that was found for it, with no symmetry number or entropy of conformers, so values are for one bond. Changes of conformer and of hydrogen bonds, the moves of protons away from an intermediate's centre or within the reactants' and products' complexes, and a metal's uptake of water are all taken to be fast.", "barriers_and_rates": "The barrier is the largest rise in free energy along the path, from the separate reactants, their complex, or any intermediate that is reached before that rise's top. B3LYP-D4, with estimated thermal terms, judges which minima off the path are so reached. But where such a minimum seemed deep enough to raise the barrier, and its way in lay within about 30 kJ/mol of that top, ωB97M-V at 25 °C settles it for all methods. Every method's barrier is along the path that is lowest by ωB97M-V, which needn't be its own lowest. Rates are Eyring's, with no tunnelling or recrossing. The continuum is that of pure water at 25 °C at every temperature, which is a rough stand-in for a hot or concentrated bath, and its own entropy is counted in the energy. Bringing molecules together costs a gas's entropy here, so a barrier from the separate reactants probably grows too fast with temperature, by roughly 15 kJ/mol in 100 K, and these rates give no reliable activation energy."}, "known_errors": "These calculations missed their check against measurements, in every method. On 31 measured rates of molecules in water, ωB97M-V's barriers are 13 kJ/mol (17%) off on average, which is over a hundredfold in rate. It orders 49 of 53 clearly different pairs of molecules' rates rightly, but its differences are about as far off as the measured ones are large. Against 19 etch rates of Si, Ge and their compounds, each taken as one site's barrier, it's 27 kJ/mol (30%) off, and orders only 16 of 21 clear pairs rightly, so it doesn't predict selectivities. Its 22 activation energies are 30 kJ/mol (51%) too low on average. No molecule tested an oxidation, fluoride's attack on Si, or any bond of Si or Ge but Si–O, and nothing tested HfO₂, ZrO₂, a low-k film or any III–V compound but AlN. In our own tests, three new searches in place of the one, with an earlier and less thorough way of following them up, moved 102 barriers by 4 kJ/mol (6%) on average, 13 of them by over 10, and by at most 26. Converging and vibrating the structures again in a triple-zeta basis on every atom moved 21 smaller cases' barriers by 1.2 kJ/mol (1.4%) on average, and by at most 4. The forces leave out the grid's response. Adding it, on a finer grid, moved 34 structures' free energies by 0.3 kJ/mol on average (0.4% of a typical barrier), and by at most 3.", "separate_reactants": {"about": "The zero of every level is the cluster alone at 1 mol/L, and the etchant together with its waters at 1 mol/L, each in the continuum. The etchant's waters are arranged as in a further search, for forms with fewer hydrogen bonds, whose softer vibrations lower the free energy. ", "cluster": {"centre": "Ge2", "centre's_charge": 1.88, "centre's_neighbours": [{"atoms": "Ge2–O5", "group": "O(Si), which leaves", "length_ang": 1.743, "bond_order": 0.77, "charge": -0.97, "hydrogen_bonds_accepted": 0}, {"atoms": "Ge2–O1", "group": "OH", "length_ang": 1.756, "bond_order": 0.81, "charge": -0.85, "hydrogen_bonds_accepted": 0, "angle_from_the_leaving_atom": 109}, {"atoms": "Ge2–O3", "group": "OH", "length_ang": 1.758, "bond_order": 0.81, "charge": -0.85, "hydrogen_bonds_accepted": 0, "angle_from_the_leaving_atom": 114}, {"atoms": "Ge2–F4", "group": "F", "length_ang": 1.76, "bond_order": 0.62, "charge": -0.57, "hydrogen_bonds_accepted": 0, "angle_from_the_leaving_atom": 105}], "highest_filled_eV": -11.279, "lowest_empty_eV": 0.424, "imaginary_modes_counted_as_real_per_cm": ["40i", "33i"]}, "etchant_with_its_waters": {"molecules": "HF₂⁻ + 3 H₂O", "highest_filled_eV": -11.33, "imaginary_modes_counted_as_real_per_cm": ["52i"]}}, "mechanism": "associative: the centre takes a new group, and the bond breaks afterwards", "lowest_path_found": [{"point": "the reactants' complex", "molecules": "GeSiH₅O₃F + HF₂⁻ + 3 H₂O", "free_energy_at_25_C_kJ_per_mol": {"ωB97M-V": 18.9, "PBE0-D3(BJ)": 14.7, "r²SCAN-D4": 6.0, "LC-ωPBE-D3(BJ)": 24.6, "ωB97M-V in C-PCM": 13.3}, "energy_without_thermal_terms_by_ωB97M-V_kJ_per_mol": -60.1, "centre": "Ge2", "centre's_charge": 1.84, "centre's_neighbours": [{"atoms": "Ge2–O5", "group": "O(Si), which leaves", "length_ang": 1.75, "bond_order": 0.76, "charge": -0.97, "hydrogen_bonds_accepted": 0}, {"atoms": "Ge2–O1", "group": "OH", "length_ang": 1.754, "bond_order": 0.82, "charge": -0.85, "hydrogen_bonds_accepted": 1, "angle_from_the_leaving_atom": 107}, {"atoms": "Ge2–O3", "group": "OH", "length_ang": 1.752, "bond_order": 0.83, "charge": -0.88, "hydrogen_bonds_accepted": 0, "angle_from_the_leaving_atom": 115}, {"atoms": "Ge2–F4", "group": "F", "length_ang": 1.763, "bond_order": 0.62, "charge": -0.58, "hydrogen_bonds_accepted": 0, "angle_from_the_leaving_atom": 105}]}, {"point": "saddle 1", "what": "Between the two ends of its descents, Ge2–F7 forms.", "unstable_mode_per_cm": "59i", "that_mode_mostly_changes": ["Ge2–F7"], "free_energy_at_25_C_kJ_per_mol": {"ωB97M-V": 24.0, "PBE0-D3(BJ)": 24.4, "r²SCAN-D4": 12.5, "LC-ωPBE-D3(BJ)": 31.9, "ωB97M-V in C-PCM": 13.1}, "energy_without_thermal_terms_by_ωB97M-V_kJ_per_mol": -55.9, "centre": "Ge2", "centre's_charge": 1.82, "centre's_neighbours": [{"atoms": "Ge2–O5", "group": "O(Si), which leaves", "length_ang": 1.756, "bond_order": 0.74, "charge": -0.98, "hydrogen_bonds_accepted": 0}, {"atoms": "Ge2–O1", "group": "OH", "length_ang": 1.768, "bond_order": 0.79, "charge": -0.87, "hydrogen_bonds_accepted": 0, "angle_from_the_leaving_atom": 116}, {"atoms": "Ge2–O3", "group": "OH", "length_ang": 1.747, "bond_order": 0.84, "charge": -0.88, "hydrogen_bonds_accepted": 0, "angle_from_the_leaving_atom": 113}, {"atoms": "Ge2–F4", "group": "F", "length_ang": 1.772, "bond_order": 0.6, "charge": -0.59, "hydrogen_bonds_accepted": 0, "angle_from_the_leaving_atom": 103}, {"atoms": "Ge2–F7", "group": "F", "length_ang": 2.692, "bond_order": 0.08, "charge": -0.62, "hydrogen_bonds_accepted": 2, "angle_from_the_leaving_atom": 82}]}, {"point": "intermediate 1", "what": "an adduct", "molecules": "GeSiH₅O₃F₂⁻ + HF + 3 H₂O", "free_energy_at_25_C_kJ_per_mol": {"ωB97M-V": -8.1, "PBE0-D3(BJ)": -5.9, "r²SCAN-D4": -22.1, "LC-ωPBE-D3(BJ)": 2.6, "ωB97M-V in C-PCM": -17.7}, "energy_without_thermal_terms_by_ωB97M-V_kJ_per_mol": -100.5, "centre": "Ge2", "centre's_charge": 1.8, "centre's_neighbours": [{"atoms": "Ge2–O5", "group": "O(Si), which leaves", "length_ang": 1.787, "bond_order": 0.7, "charge": -0.98, "hydrogen_bonds_accepted": 0}, {"atoms": "Ge2–O1", "group": "OH", "length_ang": 1.801, "bond_order": 0.71, "charge": -0.84, "hydrogen_bonds_accepted": 1, "angle_from_the_leaving_atom": 119}, {"atoms": "Ge2–O3", "group": "OH", "length_ang": 1.806, "bond_order": 0.7, "charge": -0.84, "hydrogen_bonds_accepted": 1, "angle_from_the_leaving_atom": 119}, {"atoms": "Ge2–F4", "group": "F", "length_ang": 1.847, "bond_order": 0.48, "charge": -0.61, "hydrogen_bonds_accepted": 1, "angle_from_the_leaving_atom": 90}, {"atoms": "Ge2–F8", "group": "F", "length_ang": 1.867, "bond_order": 0.47, "charge": -0.64, "hydrogen_bonds_accepted": 0, "angle_from_the_leaving_atom": 91}]}, {"point": "saddle 2", "what": "Between the two ends of its descents, Ge2–F7 forms and H22 moves from F7 to O11.", "unstable_mode_per_cm": "155i", "that_mode_mostly_changes": ["Ge2–F7", "F7–H22", "O11–H22"], "free_energy_at_25_C_kJ_per_mol": {"ωB97M-V": 22.9, "PBE0-D3(BJ)": 29.7, "r²SCAN-D4": 5.2, "LC-ωPBE-D3(BJ)": 36.2, "ωB97M-V in C-PCM": 18.1}, "energy_without_thermal_terms_by_ωB97M-V_kJ_per_mol": -63.4, "centre": "Ge2", "centre's_charge": 1.77, "centre's_neighbours": [{"atoms": "Ge2–O5", "group": "O(Si), which leaves", "length_ang": 1.809, "bond_order": 0.65, "charge": -1.0, "hydrogen_bonds_accepted": 0}, {"atoms": "Ge2–O1", "group": "OH", "length_ang": 1.83, "bond_order": 0.67, "charge": -0.84, "hydrogen_bonds_accepted": 1, "angle_from_the_leaving_atom": 104}, {"atoms": "Ge2–O3", "group": "OH", "length_ang": 1.814, "bond_order": 0.71, "charge": -0.9, "hydrogen_bonds_accepted": 0, "angle_from_the_leaving_atom": 100}, {"atoms": "Ge2–F4", "group": "F", "length_ang": 1.86, "bond_order": 0.48, "charge": -0.64, "hydrogen_bonds_accepted": 0, "angle_from_the_leaving_atom": 95}, {"atoms": "Ge2–F7", "group": "F", "length_ang": 2.461, "bond_order": 0.15, "charge": -0.61, "hydrogen_bonds_accepted": 1, "angle_from_the_leaving_atom": 175}, {"atoms": "Ge2–F8", "group": "F", "length_ang": 1.868, "bond_order": 0.46, "charge": -0.61, "hydrogen_bonds_accepted": 1, "angle_from_the_leaving_atom": 93}], "other_changing_bonds": [{"atoms": "F7–H22", "length_ang": 1.172, "bond_order": 0.38}, {"atoms": "O11–H22", "length_ang": 1.179, "bond_order": 0.45}]}, {"point": "intermediate 2", "what": "an adduct", "molecules": "GeSiH₅O₃F₃²⁻ + H₃O⁺ + 2 H₂O", "free_energy_at_25_C_kJ_per_mol": {"ωB97M-V": 9.1, "PBE0-D3(BJ)": 14.9, "r²SCAN-D4": -12.0, "LC-ωPBE-D3(BJ)": 20.7, "ωB97M-V in C-PCM": 3.2}, "energy_without_thermal_terms_by_ωB97M-V_kJ_per_mol": -86.4, "centre": "Ge2", "centre's_charge": 1.78, "centre's_neighbours": [{"atoms": "Ge2–O5", "group": "O(Si), which leaves", "length_ang": 1.919, "bond_order": 0.5, "charge": -0.96, "hydrogen_bonds_accepted": 1}, {"atoms": "Ge2–O1", "group": "OH", "length_ang": 1.883, "bond_order": 0.57, "charge": -0.87, "hydrogen_bonds_accepted": 1, "angle_from_the_leaving_atom": 93}, {"atoms": "Ge2–O3", "group": "OH", "length_ang": 1.867, "bond_order": 0.59, "charge": -0.87, "hydrogen_bonds_accepted": 1, "angle_from_the_leaving_atom": 91}, {"atoms": "Ge2–F4", "group": "F", "length_ang": 1.859, "bond_order": 0.49, "charge": -0.65, "hydrogen_bonds_accepted": 0, "angle_from_the_leaving_atom": 176}, {"atoms": "Ge2–F7", "group": "F", "length_ang": 1.864, "bond_order": 0.48, "charge": -0.64, "hydrogen_bonds_accepted": 0, "angle_from_the_leaving_atom": 88}, {"atoms": "Ge2–F8", "group": "F", "length_ang": 1.854, "bond_order": 0.49, "charge": -0.65, "hydrogen_bonds_accepted": 0, "angle_from_the_leaving_atom": 89}]}, {"point": "saddle 3", "what": "Between the two ends of its descents, H18 moves from O9 to O5.", "unstable_mode_per_cm": "537i", "that_mode_mostly_changes": ["O9–H18", "O5–H18"], "free_energy_at_25_C_kJ_per_mol": {"ωB97M-V": 1.9, "PBE0-D3(BJ)": 8.0, "r²SCAN-D4": -18.5, "LC-ωPBE-D3(BJ)": 13.1, "ωB97M-V in C-PCM": -7.9}, "energy_without_thermal_terms_by_ωB97M-V_kJ_per_mol": -86.0, "note": "By ωB97M-V, with the thermal terms, it lies under a neighbouring minimum, and so is no barrier from that side.", "centre": "Ge2", "centre's_charge": 1.79, "centre's_neighbours": [{"atoms": "Ge2–O5", "group": "OH(Si), which leaves", "length_ang": 1.974, "bond_order": 0.43, "charge": -0.89, "hydrogen_bonds_accepted": 0}, {"atoms": "Ge2–O1", "group": "OH", "length_ang": 1.866, "bond_order": 0.6, "charge": -0.87, "hydrogen_bonds_accepted": 1, "angle_from_the_leaving_atom": 92}, {"atoms": "Ge2–O3", "group": "OH", "length_ang": 1.86, "bond_order": 0.6, "charge": -0.87, "hydrogen_bonds_accepted": 1, "angle_from_the_leaving_atom": 89}, {"atoms": "Ge2–F4", "group": "F", "length_ang": 1.845, "bond_order": 0.5, "charge": -0.65, "hydrogen_bonds_accepted": 0, "angle_from_the_leaving_atom": 174}, {"atoms": "Ge2–F7", "group": "F", "length_ang": 1.849, "bond_order": 0.5, "charge": -0.64, "hydrogen_bonds_accepted": 0, "angle_from_the_leaving_atom": 89}, {"atoms": "Ge2–F8", "group": "F", "length_ang": 1.854, "bond_order": 0.48, "charge": -0.63, "hydrogen_bonds_accepted": 0, "angle_from_the_leaving_atom": 85}], "other_changing_bonds": [{"atoms": "O5–H18", "length_ang": 1.184, "bond_order": 0.44}, {"atoms": "O9–H18", "length_ang": 1.236, "bond_order": 0.4}]}, {"point": "intermediate 3", "what": "an adduct", "molecules": "GeSiH₆O₃F₃⁻ + 3 H₂O", "free_energy_at_25_C_kJ_per_mol": {"ωB97M-V": -2.6, "PBE0-D3(BJ)": 8.0, "r²SCAN-D4": -16.5, "LC-ωPBE-D3(BJ)": 11.3, "ωB97M-V in C-PCM": -12.0}, "energy_without_thermal_terms_by_ωB97M-V_kJ_per_mol": -96.5, "centre": "Ge2", "centre's_charge": 1.79, "centre's_neighbours": [{"atoms": "Ge2–O5", "group": "OH(Si), which leaves", "length_ang": 2.061, "bond_order": 0.35, "charge": -0.84, "hydrogen_bonds_accepted": 0}, {"atoms": "Ge2–O1", "group": "OH", "length_ang": 1.86, "bond_order": 0.61, "charge": -0.87, "hydrogen_bonds_accepted": 1, "angle_from_the_leaving_atom": 90}, {"atoms": "Ge2–O3", "group": "OH", "length_ang": 1.846, "bond_order": 0.62, "charge": -0.86, "hydrogen_bonds_accepted": 1, "angle_from_the_leaving_atom": 91}, {"atoms": "Ge2–F4", "group": "F", "length_ang": 1.831, "bond_order": 0.52, "charge": -0.64, "hydrogen_bonds_accepted": 0, "angle_from_the_leaving_atom": 172}, {"atoms": "Ge2–F7", "group": "F", "length_ang": 1.848, "bond_order": 0.49, "charge": -0.62, "hydrogen_bonds_accepted": 0, "angle_from_the_leaving_atom": 82}, {"atoms": "Ge2–F8", "group": "F", "length_ang": 1.831, "bond_order": 0.52, "charge": -0.63, "hydrogen_bonds_accepted": 0, "angle_from_the_leaving_atom": 86}]}, {"point": "saddle 4", "what": "Between the two ends of its descents, Ge2–O5 breaks.", "unstable_mode_per_cm": "59i", "that_mode_mostly_changes": ["Ge2–O5"], "free_energy_at_25_C_kJ_per_mol": {"ωB97M-V": 8.0, "PBE0-D3(BJ)": 18.7, "r²SCAN-D4": -1.0, "LC-ωPBE-D3(BJ)": 23.4, "ωB97M-V in C-PCM": -2.7}, "energy_without_thermal_terms_by_ωB97M-V_kJ_per_mol": -81.8, "centre": "Ge2", "centre's_charge": 1.83, "centre's_neighbours": [{"atoms": "Ge2–O5", "group": "OH(Si), which leaves", "length_ang": 2.89, "bond_order": 0.06, "charge": -0.92, "hydrogen_bonds_accepted": 0}, {"atoms": "Ge2–O1", "group": "OH", "length_ang": 1.805, "bond_order": 0.7, "charge": -0.84, "hydrogen_bonds_accepted": 1, "angle_from_the_leaving_atom": 74}, {"atoms": "Ge2–O3", "group": "OH", "length_ang": 1.797, "bond_order": 0.73, "charge": -0.86, "hydrogen_bonds_accepted": 0, "angle_from_the_leaving_atom": 74}, {"atoms": "Ge2–F4", "group": "F", "length_ang": 1.848, "bond_order": 0.5, "charge": -0.64, "hydrogen_bonds_accepted": 0, "angle_from_the_leaving_atom": 88}, {"atoms": "Ge2–F7", "group": "F", "length_ang": 1.84, "bond_order": 0.49, "charge": -0.61, "hydrogen_bonds_accepted": 1, "angle_from_the_leaving_atom": 86}, {"atoms": "Ge2–F8", "group": "F", "length_ang": 1.788, "bond_order": 0.57, "charge": -0.61, "hydrogen_bonds_accepted": 0, "angle_from_the_leaving_atom": 179}]}, {"point": "the products' complex", "molecules": "GeH₂O₂F₃⁻ + SiH₄O + 3 H₂O", "free_energy_at_25_C_kJ_per_mol": {"ωB97M-V": -8.8, "PBE0-D3(BJ)": -3.9, "r²SCAN-D4": -20.4, "LC-ωPBE-D3(BJ)": 2.8, "ωB97M-V in C-PCM": -16.9}, "energy_without_thermal_terms_by_ωB97M-V_kJ_per_mol": -97.7, "centre": "Ge2", "centre's_charge": 1.84, "centre's_neighbours": [{"atoms": "Ge2–O5", "group": "OH(Si), which leaves", "length_ang": 4.19, "bond_order": 0, "charge": -0.91, "hydrogen_bonds_accepted": 1}, {"atoms": "Ge2–O1", "group": "OH", "length_ang": 1.786, "bond_order": 0.74, "charge": -0.86, "hydrogen_bonds_accepted": 1}, {"atoms": "Ge2–O3", "group": "OH", "length_ang": 1.79, "bond_order": 0.74, "charge": -0.87, "hydrogen_bonds_accepted": 0}, {"atoms": "Ge2–F4", "group": "F", "length_ang": 1.872, "bond_order": 0.47, "charge": -0.62, "hydrogen_bonds_accepted": 1}, {"atoms": "Ge2–F7", "group": "F", "length_ang": 1.827, "bond_order": 0.52, "charge": -0.64, "hydrogen_bonds_accepted": 0}, {"atoms": "Ge2–F8", "group": "F", "length_ang": 1.784, "bond_order": 0.59, "charge": -0.59, "hydrogen_bonds_accepted": 0}]}], "barrier": {"at_25_C_kJ_per_mol": {"ωB97M-V": 31.0, "PBE0-D3(BJ)": 35.5, "r²SCAN-D4": 31.3, "LC-ωPBE-D3(BJ)": 36.2, "ωB97M-V in C-PCM": 35.8}, "range_over_the_methods_kJ_per_mol": 5.2, "that_range_as_percent_of_ωB97M-V's_barrier": 17, "by_ωB97M-V_it_runs": "from intermediate 1 to saddle 2", "its_parts_by_ωB97M-V_kJ_per_mol": {"energy_in_a_vacuum": 95.6, "the_continuum": -58.4, "zero_point_energy": -8.1, "thermal_enthalpy": -0.7, "minus_T_times_entropy": 2.6}, "the_same_rise_by_the_structures'_B3LYP-D4_kJ_per_mol": 31.8}, "rates": [{"celsius": 25, "barrier_by_ωB97M-V_kJ_per_mol": 31.0, "log10_of_the_rate_per_second_with_1_mol_per_L_of_etchant": {"ωB97M-V": 7.4, "PBE0-D3(BJ)": 6.6, "r²SCAN-D4": 7.3, "LC-ωPBE-D3(BJ)": 6.5, "ωB97M-V in C-PCM": 6.5}}, {"celsius": 80, "barrier_by_ωB97M-V_kJ_per_mol": 36.9, "log10_of_the_rate_per_second_with_1_mol_per_L_of_etchant": {"ωB97M-V": 7.4, "PBE0-D3(BJ)": 6.4, "r²SCAN-D4": 8.3, "LC-ωPBE-D3(BJ)": 5.5, "ωB97M-V in C-PCM": 7.5}}], "another_path": {"mechanism": "associative: the centre takes a new group, and the bond breaks afterwards", "points": ["the reactants' complex", "saddle 1", "intermediate 1", {"point": "saddle 5", "what": "Between the two ends of its descents, Ge2–F7 forms, H20 moves from O10 to O3, H22 moves from F7 to O11 and H23 moves from O11 to O10.", "unstable_mode_per_cm": "150i", "that_mode_mostly_changes": ["O11–H22", "Ge2–F7", "F7–H22"], "free_energy_at_25_C_kJ_per_mol": {"ωB97M-V": 23.3, "PBE0-D3(BJ)": 31.8, "r²SCAN-D4": 6.5, "LC-ωPBE-D3(BJ)": 37.9, "ωB97M-V in C-PCM": 19.4}, "energy_without_thermal_terms_by_ωB97M-V_kJ_per_mol": -62.0, "centre": "Ge2", "centre's_charge": 1.77, "centre's_neighbours": [{"atoms": "Ge2–O5", "group": "O(Si), which leaves", "length_ang": 1.826, "bond_order": 0.62, "charge": -1.01, "hydrogen_bonds_accepted": 0}, {"atoms": "Ge2–O1", "group": "OH", "length_ang": 1.828, "bond_order": 0.68, "charge": -0.89, "hydrogen_bonds_accepted": 0, "angle_from_the_leaving_atom": 99}, {"atoms": "Ge2–O3", "group": "OH", "length_ang": 1.836, "bond_order": 0.66, "charge": -0.85, "hydrogen_bonds_accepted": 1, "angle_from_the_leaving_atom": 97}, {"atoms": "Ge2–F4", "group": "F", "length_ang": 1.85, "bond_order": 0.49, "charge": -0.64, "hydrogen_bonds_accepted": 0, "angle_from_the_leaving_atom": 97}, {"atoms": "Ge2–F7", "group": "FH", "length_ang": 2.299, "bond_order": 0.19, "charge": -0.55, "hydrogen_bonds_accepted": 0, "angle_from_the_leaving_atom": 179}, {"atoms": "Ge2–F8", "group": "F", "length_ang": 1.85, "bond_order": 0.48, "charge": -0.61, "hydrogen_bonds_accepted": 1, "angle_from_the_leaving_atom": 96}], "other_changing_bonds": [{"atoms": "F7–H22", "length_ang": 1.106, "bond_order": 0.44}, {"atoms": "O11–H22", "length_ang": 1.251, "bond_order": 0.38}]}, {"point": "intermediate 4", "what": "an adduct", "molecules": "GeSiH₆O₃F₃⁻ + 3 H₂O", "free_energy_at_25_C_kJ_per_mol": {"ωB97M-V": -20.2, "PBE0-D3(BJ)": -8.1, "r²SCAN-D4": -32.3, "LC-ωPBE-D3(BJ)": -5.6, "ωB97M-V in C-PCM": -30.2}, "energy_without_thermal_terms_by_ωB97M-V_kJ_per_mol": -115.9, "centre": "Ge2", "centre's_charge": 1.8, "centre's_neighbours": [{"atoms": "Ge2–O5", "group": "O(Si), which leaves", "length_ang": 1.865, "bond_order": 0.56, "charge": -0.98, "hydrogen_bonds_accepted": 1}, {"atoms": "Ge2–O1", "group": "OH₂", "length_ang": 2.03, "bond_order": 0.39, "charge": -0.7, "hydrogen_bonds_accepted": 0, "angle_from_the_leaving_atom": 90}, {"atoms": "Ge2–O3", "group": "OH", "length_ang": 1.861, "bond_order": 0.6, "charge": -0.87, "hydrogen_bonds_accepted": 1, "angle_from_the_leaving_atom": 91}, {"atoms": "Ge2–F4", "group": "F", "length_ang": 1.843, "bond_order": 0.51, "charge": -0.64, "hydrogen_bonds_accepted": 0, "angle_from_the_leaving_atom": 176}, {"atoms": "Ge2–F7", "group": "F", "length_ang": 1.826, "bond_order": 0.52, "charge": -0.63, "hydrogen_bonds_accepted": 0, "angle_from_the_leaving_atom": 90}, {"atoms": "Ge2–F8", "group": "F", "length_ang": 1.831, "bond_order": 0.52, "charge": -0.64, "hydrogen_bonds_accepted": 0, "angle_from_the_leaving_atom": 93}]}, {"point": "saddle 6", "what": "Between the two ends of its descents, H18 moves from O10 to O5 and H19 moves from O3 to O10.", "unstable_mode_per_cm": "558i", "that_mode_mostly_changes": ["O10–H18", "O5–H18"], "free_energy_at_25_C_kJ_per_mol": {"ωB97M-V": 6.4, "PBE0-D3(BJ)": 12.3, "r²SCAN-D4": -13.2, "LC-ωPBE-D3(BJ)": 17.0, "ωB97M-V in C-PCM": -3.4}, "energy_without_thermal_terms_by_ωB97M-V_kJ_per_mol": -79.5, "centre": "Ge2", "centre's_charge": 1.78, "centre's_neighbours": [{"atoms": "Ge2–O5", "group": "OH(Si), which leaves", "length_ang": 1.97, "bond_order": 0.43, "charge": -0.9, "hydrogen_bonds_accepted": 0}, {"atoms": "Ge2–O1", "group": "OH", "length_ang": 1.86, "bond_order": 0.59, "charge": -0.87, "hydrogen_bonds_accepted": 1, "angle_from_the_leaving_atom": 88}, {"atoms": "Ge2–O3", "group": "OH", "length_ang": 1.876, "bond_order": 0.59, "charge": -0.89, "hydrogen_bonds_accepted": 1, "angle_from_the_leaving_atom": 91}, {"atoms": "Ge2–F4", "group": "F", "length_ang": 1.842, "bond_order": 0.51, "charge": -0.64, "hydrogen_bonds_accepted": 0, "angle_from_the_leaving_atom": 175}, {"atoms": "Ge2–F7", "group": "F", "length_ang": 1.852, "bond_order": 0.49, "charge": -0.63, "hydrogen_bonds_accepted": 0, "angle_from_the_leaving_atom": 85}, {"atoms": "Ge2–F8", "group": "F", "length_ang": 1.849, "bond_order": 0.5, "charge": -0.64, "hydrogen_bonds_accepted": 0, "angle_from_the_leaving_atom": 90}], "other_changing_bonds": [{"atoms": "O5–H18", "length_ang": 1.198, "bond_order": 0.42}, {"atoms": "O10–H18", "length_ang": 1.216, "bond_order": 0.41}]}, "intermediate 3", "saddle 4", "the products' complex"], "barrier_at_25_C_kJ_per_mol": {"ωB97M-V": 31.4, "PBE0-D3(BJ)": 37.7, "r²SCAN-D4": 31.3, "LC-ωPBE-D3(BJ)": 37.9, "ωB97M-V in C-PCM": 37.1}}, "other_minima": [{"point": "intermediate 5", "what": "an adduct", "molecules": "GeSiH₇O₄F₂⁻ + HF + 2 H₂O", "free_energy_at_25_C_kJ_per_mol": {"ωB97M-V": 5.8, "PBE0-D3(BJ)": 13.1, "r²SCAN-D4": -11.2, "LC-ωPBE-D3(BJ)": 16.2, "ωB97M-V in C-PCM": -3.8}, "energy_without_thermal_terms_by_ωB97M-V_kJ_per_mol": -81.8, "centre": "Ge2", "centre's_charge": 1.76, "centre's_neighbours": [{"atoms": "Ge2–O5", "group": "O(Si), which leaves", "length_ang": 1.874, "bond_order": 0.56, "charge": -0.99, "hydrogen_bonds_accepted": 1}, {"atoms": "Ge2–O1", "group": "OH", "length_ang": 1.841, "bond_order": 0.64, "charge": -0.91, "hydrogen_bonds_accepted": 0, "angle_from_the_leaving_atom": 96}, {"atoms": "Ge2–O3", "group": "OH₂", "length_ang": 1.924, "bond_order": 0.49, "charge": -0.76, "hydrogen_bonds_accepted": 0, "angle_from_the_leaving_atom": 89}, {"atoms": "Ge2–F4", "group": "F", "length_ang": 1.838, "bond_order": 0.51, "charge": -0.64, "hydrogen_bonds_accepted": 0, "angle_from_the_leaving_atom": 92}, {"atoms": "Ge2–F8", "group": "F", "length_ang": 1.833, "bond_order": 0.51, "charge": -0.64, "hydrogen_bonds_accepted": 0, "angle_from_the_leaving_atom": 169}, {"atoms": "Ge2–O11", "group": "OH₂", "length_ang": 2.024, "bond_order": 0.4, "charge": -0.69, "hydrogen_bonds_accepted": 0, "angle_from_the_leaving_atom": 86}]}], "net_reaction": {"about": "That bond's reaction with the neutral reagent, between separate molecules in the continuum with no explicit water, each at 1 mol/L but for water, which is pure. Against eight measured equilibria, ωB97M-V's net reactions are 28 kJ/mol (109%) too favourable for the four in which HF replaces a borate's OH, and 6 (47%) off on average for the rest. Against the NBS tables (Wagman et al., J. Phys. Chem. Ref. Data 11, Suppl. 2, 1982), ωB97M-V in SMD hydrates a lone HF 14 kJ/mol (43%) too weakly, and a water 4 kJ/mol (16%) too strongly, which by itself makes the side with HF too high.", "smiles": "F + [OH][Ge]([OH])([F])[O][SiH3] >> O[SiH3] + [OH][Ge]([OH])([F])[F]", "free_energy_at_25_C_kJ_per_mol": {"ωB97M-V": -17.1, "PBE0-D3(BJ)": -16.2, "r²SCAN-D4": -21.1, "LC-ωPBE-D3(BJ)": -15.0, "CCSD(T)": -12.5, "ωB97M-V in C-PCM": -11.9}, "energy_without_thermal_terms_by_ωB97M-V_kJ_per_mol": -13.1}, "other_saddles_or_held_points": {"about": "These are the structures' own B3LYP-D4 energies, with no thermal terms, above the reactants' complex. None is on the paths above.", "list": [{"between": ["intermediate 4", "intermediate 2"], "is_a_saddle": true, "energy_kJ_per_mol": -10.9, "changing_bonds_ang": ["O–H 1.43", "O–H 1.25", "O–H 1.06", "O–H 1.17"]}, {"between": ["intermediate 1", "an adduct"], "is_a_saddle": true, "energy_kJ_per_mol": 10.2, "changing_bonds_ang": ["Ge–O 3.00", "F–H 1.05", "O–H 1.34"]}, {"between": ["intermediate 5", "intermediate 1"], "is_a_saddle": true, "energy_kJ_per_mol": 10.4, "changing_bonds_ang": ["O–H 1.33", "Ge–O 2.97", "F–H 1.05"]}, {"between": ["an adduct", "an adduct"], "is_a_saddle": true, "energy_kJ_per_mol": 14.9, "changing_bonds_ang": ["O–H 1.22", "O–H 1.19"]}, {"between": ["an adduct", "an adduct"], "is_a_saddle": true, "energy_kJ_per_mol": 15.5, "changing_bonds_ang": ["O–H 1.15", "F–H 1.30", "O–H 1.09", "O–H 1.28"]}, {"between": ["the products' complex", "an adduct"], "is_a_saddle": true, "energy_kJ_per_mol": 19.3, "changing_bonds_ang": ["Ge–O 2.84"]}, {"between": ["the products' complex", "an adduct"], "is_a_saddle": true, "energy_kJ_per_mol": 22.4, "changing_bonds_ang": ["Ge–O 3.06", "F–H 1.08", "O–H 1.28"]}]}, "starts_in_the_search": 9101, "series": ["Ge–OSiH₃, with OH or F on the centre, in which what changes is the number of F groups on the centre", "Ge(OH)₂F–OSiH₃ with each etchant"], "structures_ang": {"the separate cluster": ["O -0.633 0.822 -1.717", "Ge 0.634 -0.098 -0.923", "O 2.183 0.728 -1.031", "F 0.801 -1.667 -1.704", "O 0.139 -0.452 0.711", "Si -1.137 -0.211 1.744", "H -0.406 1.087 -2.625", "H 2.908 0.235 -0.610", "H -2.384 -0.746 1.149", "H -0.810 -0.936 2.991", "H -1.296 1.237 2.016"], "the reactants' complex": ["O 1.288 1.479 -0.109", "Ge 1.683 -0.217 -0.310", "O 1.186 -1.333 0.945", "F 3.439 -0.376 -0.298", "O 1.198 -0.655 -1.934", "Si 0.654 -1.967 -2.786", "F -1.676 1.086 2.259", "F -1.311 -1.100 1.688", "O -2.222 -0.767 -0.934", "O 0.802 2.171 2.400", "O -1.513 1.940 -0.431", "H 1.199 1.741 0.858", "H 0.231 -1.237 1.214", "H 0.123 -3.003 -1.871", "H 1.784 -2.530 -3.564", "H -0.402 -1.504 -3.713", "H -1.510 0.015 1.999", "H -1.936 -1.054 -0.045", "H -2.015 0.192 -0.923", "H 1.330 1.692 3.058", "H -0.102 1.787 2.466", "H -1.693 1.785 0.517", "H -0.539 1.854 -0.484"], "saddle 1": ["O 1.252 -1.746 -1.794", "Ge 0.466 -1.914 -0.219", "O 1.101 -1.047 1.158", "F 0.934 -3.586 0.137", "O -1.290 -1.976 -0.234", "Si -2.549 -1.944 -1.306", "F 0.028 0.539 -1.238", "F -1.872 1.337 -0.181", "O 1.381 2.880 1.969", "O -0.467 0.847 2.165", "O 2.153 1.940 -0.486", "H 1.042 -0.846 -2.111", "H 0.481 -0.339 1.516", "H -2.824 -3.322 -1.783", "H -3.733 -1.426 -0.584", "H -2.240 -1.083 -2.470", "H -1.028 0.981 -0.682", "H 1.736 2.565 1.098", "H 2.114 2.771 2.594", "H -1.092 1.057 1.442", "H 0.160 1.612 2.176", "H 1.372 1.403 -0.773", "H 2.874 1.299 -0.395"], "intermediate 1": ["O -0.651 -0.608 -1.591", "Ge -0.941 0.556 -0.247", "O -0.678 0.082 1.475", "F 0.838 1.043 -0.338", "O -1.421 2.236 -0.625", "Si -2.911 2.934 -0.760", "F 3.246 -1.099 2.194", "F -2.728 0.027 -0.136", "O 3.244 -0.262 -0.509", "O 1.411 -2.384 -0.969", "O 1.082 -1.996 1.699", "H -1.477 -1.069 -1.809", "H 3.420 -0.498 0.423", "H -3.706 2.331 -1.858", "H -3.678 2.844 0.507", "H -2.670 4.364 -1.073", "H -1.521 -0.206 1.863", "H 0.436 -1.243 1.688", "H 2.423 0.272 -0.461", "H 2.170 -1.760 -0.954", "H 0.660 -1.819 -1.267", "H 2.295 -1.489 2.008", "H 1.157 -2.257 0.740"], "saddle 2": ["O -0.191 -1.155 -0.956", "Ge -0.039 -0.673 0.802", "O 0.724 0.146 2.231", "F 0.941 -2.228 1.087", "O -1.555 -1.298 1.565", "Si -1.908 -2.751 2.235", "F 2.102 0.219 -0.022", "F -0.851 0.928 0.288", "O 0.132 0.450 -3.088", "O 0.187 3.352 -0.171", "O 1.814 1.880 -1.660", "H 0.301 -1.980 -1.094", "H -0.056 -0.154 -2.318", "H -1.768 -3.864 1.260", "H -1.050 -3.048 3.411", "H -3.322 -2.697 2.687", "H 1.573 0.511 1.933", "H 1.253 2.565 -1.190", "H -0.709 0.893 -3.279", "H -0.291 2.524 0.067", "H -0.463 3.899 -0.638", "H 1.990 1.050 -0.841", "H 1.185 1.431 -2.308"], "intermediate 2": ["O 0.063 2.060 0.109", "Ge 1.274 0.836 -0.655", "O -0.006 0.273 -1.892", "F 1.890 2.135 -1.835", "O 0.762 -0.558 0.560", "Si 1.651 -1.086 1.842", "F 2.554 1.375 0.588", "F 2.549 -0.307 -1.366", "O -1.691 -1.111 0.556", "O -1.765 -1.677 -1.949", "O -2.415 1.332 0.601", "H -1.478 1.670 0.445", "H 0.093 0.792 -2.703", "H 3.041 -1.440 1.467", "H 0.976 -2.313 2.344", "H 1.686 -0.105 2.957", "H -1.843 -1.438 -0.400", "H -0.662 -0.915 0.583", "H -1.048 -0.982 -2.043", "H -1.342 -2.524 -2.160", "H 0.487 2.491 0.865", "H -2.673 1.659 1.476", "H -2.103 -0.166 0.611"], "saddle 3": ["O 0.174 2.143 0.357", "Ge 1.336 0.935 -0.463", "O 0.051 0.440 -1.714", "F 2.039 2.205 -1.602", "O 0.726 -0.545 0.692", "Si 1.620 -1.912 1.036", "F 2.604 1.359 0.814", "F 2.551 -0.300 -1.123", "O -1.665 -0.802 0.960", "O -1.913 -1.347 -1.629", "O -2.341 1.748 1.087", "H -2.928 2.026 0.368", "H 0.075 1.050 -2.465", "H 1.683 -2.841 -0.116", "H 0.896 -2.589 2.142", "H 2.980 -1.555 1.488", "H -1.905 -1.108 0.038", "H -0.444 -0.640 0.851", "H -1.150 -0.714 -1.747", "H -1.568 -2.218 -1.878", "H 0.639 2.574 1.089", "H -1.415 1.965 0.775", "H -2.044 0.125 1.039"], "intermediate 3": ["O 0.287 2.108 0.104", "Ge 1.279 0.807 -0.780", "O -0.159 0.376 -1.854", "F 2.033 1.993 -1.954", "O 0.700 -0.578 0.632", "Si 1.616 -1.060 1.955", "F 2.686 1.041 0.396", "F 2.211 -0.571 -1.545", "O -1.773 -1.104 0.669", "O -1.583 -1.898 -1.965", "O -2.287 1.563 0.704", "H -2.828 1.948 -0.001", "H -0.876 1.011 -1.710", "H 2.915 -1.591 1.497", "H 0.829 -2.139 2.598", "H 1.800 0.047 2.917", "H -1.882 -1.466 -0.244", "H -0.317 -0.810 0.648", "H -0.970 -1.115 -2.000", "H -1.007 -2.675 -2.031", "H 0.792 2.473 0.846", "H -1.350 1.815 0.484", "H -2.117 -0.175 0.636"], "saddle 4": ["O -0.957 -1.043 -0.884", "Ge -1.749 -0.379 0.597", "O -1.906 0.981 1.759", "F -3.095 0.332 -0.451", "O -0.034 1.721 -0.405", "Si 0.209 3.018 0.589", "F -0.291 -0.948 1.564", "F -2.782 -1.702 1.210", "O 0.710 -3.183 -1.218", "O 2.227 0.538 -1.228", "O 2.176 -1.565 0.516", "H -1.487 -0.815 -1.664", "H 1.372 -1.291 1.004", "H 0.752 2.625 1.914", "H 1.177 3.960 -0.035", "H -1.088 3.709 0.760", "H -2.620 1.569 1.465", "H 0.032 -2.474 -1.104", "H 0.320 -3.972 -0.812", "H 2.152 0.162 -2.118", "H 0.782 1.270 -0.758", "H 1.828 -2.266 -0.082", "H 2.273 -0.246 -0.620"], "the products' complex": ["O -0.476 -2.049 -0.202", "Ge -1.121 -1.392 1.328", "O -0.515 0.065 2.173", "F -2.412 -0.365 0.442", "O 1.374 1.420 -0.523", "Si 1.885 2.297 0.784", "F 0.073 -2.409 2.266", "F -2.459 -2.296 2.085", "O -1.276 1.419 -1.342", "O 2.039 -1.137 -0.737", "O -1.264 -1.022 -2.613", "H -0.900 -1.684 -1.022", "H 1.664 0.464 -0.600", "H 2.877 3.315 0.353", "H 0.717 2.997 1.371", "H 2.512 1.410 1.794", "H -1.016 0.846 1.890", "H -0.337 1.457 -1.047", "H -1.736 0.935 -0.627", "H 2.653 -1.418 -0.042", "H 1.174 -1.560 -0.507", "H -1.290 -0.080 -2.311", "H -2.166 -1.214 -2.913"], "saddle 5": ["O -0.201 1.198 2.192", "Ge -0.830 0.267 0.750", "O -1.138 -1.035 -0.507", "F -2.242 -0.380 1.755", "O -1.751 1.602 -0.090", "Si -1.956 3.169 0.336", "F 0.326 -1.437 1.772", "F 0.786 0.608 -0.084", "O 1.910 0.156 -2.504", "O 0.825 -2.328 -1.829", "O 1.889 -2.668 0.509", "H -0.795 1.047 2.943", "H 2.869 0.253 -2.403", "H -2.815 3.805 -0.696", "H -2.630 3.313 1.654", "H -0.669 3.912 0.393", "H -1.866 -1.600 -0.207", "H 2.762 -2.243 0.549", "H 1.536 0.408 -1.630", "H 0.041 -1.889 -1.403", "H 1.308 -1.570 -2.230", "H 1.073 -2.003 1.185", "H 1.570 -2.583 -0.456"], "intermediate 4": ["O -0.437 -0.016 -1.618", "Ge 1.353 0.250 -0.697", "O 0.962 2.059 -0.502", "F 2.047 0.569 -2.374", "O 0.557 -0.123 0.948", "Si 0.284 0.868 2.228", "F 1.575 -1.539 -0.987", "F 3.032 0.376 0.024", "O -0.461 -2.610 1.300", "O -1.678 2.292 -0.964", "O -1.747 -2.235 -1.059", "H -0.920 -0.876 -1.409", "H 1.452 2.572 -1.162", "H -0.075 0.000 3.380", "H -0.847 1.802 1.990", "H 1.482 1.664 2.599", "H -0.005 -1.736 1.185", "H 0.245 -3.272 1.263", "H -2.173 2.254 -0.131", "H -0.731 2.417 -0.695", "H -1.063 0.731 -1.421", "H -1.314 -2.509 -0.208", "H -1.538 -2.939 -1.692"], "saddle 6": ["O -0.200 1.840 -0.143", "Ge 1.284 1.093 -0.980", "O 0.228 0.426 -2.380", "F 1.670 2.672 -1.847", "O 0.970 -0.544 0.072", "Si 1.591 -0.907 1.570", "F 2.392 1.588 0.419", "F 2.761 0.298 -1.757", "O -2.960 -1.173 0.171", "O -0.741 -1.695 -1.153", "O -1.965 0.890 1.602", "H -1.274 1.251 0.978", "H 0.812 0.115 -3.087", "H 3.066 -1.022 1.530", "H 1.012 -2.227 1.930", "H 1.182 0.086 2.589", "H -3.216 -1.898 0.761", "H 0.118 -1.212 -0.442", "H -0.640 -0.983 -1.846", "H -1.621 -1.534 -0.689", "H -0.354 2.738 -0.472", "H -1.481 0.643 2.404", "H -2.634 -0.446 0.769"], "intermediate 5": ["O -2.608 0.099 0.612", "Ge -0.774 0.190 0.745", "O -0.664 0.986 -1.004", "F -0.759 -0.508 2.445", "O -0.452 -1.487 -0.024", "Si -1.570 -2.638 -0.378", "F 0.329 3.063 -1.463", "F -0.760 1.890 1.432", "O 2.179 -1.705 -0.518", "O 2.268 2.689 0.295", "O 1.235 0.345 0.938", "H -2.979 -0.179 1.462", "H -0.152 2.059 -1.231", "H -0.817 -3.843 -0.816", "H -2.472 -2.232 -1.486", "H -2.399 -3.009 0.797", "H 2.391 -1.469 -1.434", "H 1.742 -0.324 0.404", "H 1.619 1.252 0.724", "H 1.589 2.968 -0.368", "H 2.200 3.331 1.019", "H 1.196 -1.819 -0.499", "H -0.344 0.340 -1.653"]}, "run_times": ["search by a learned potential (OrbMol-v2) plus a model of solvation, 3 runs (11 to 23 atoms): 71 to 1,531 s each on 16 vCPUs (AMD EPYC).", "convergence of saddles, with the descents to their ends, by B3LYP-D4 in C-PCM water, in PySCF, 14 runs (23 atoms): 230 to 733 s each on 8 vCPUs (AMD EPYC, Intel Xeon).", "relaxation of the lowest candidates by B3LYP-D4 in C-PCM water, in PySCF, 8 runs (23 atoms): 64 to 557 s each on 8 vCPUs (AMD EPYC, Intel Xeon).", "vibrations by B3LYP-D4 in C-PCM water, in PySCF, 13 runs (23 atoms): 534 to 1,094 s each on 16 vCPUs (AMD EPYC, Intel Xeon).", "def2-TZVPD single points in PySCF, in four functionals in SMD water, and in ωB97M-V also in C-PCM and a vacuum, 23 runs (2 to 23 atoms): 11 to 2,187 s each on 4 vCPUs (AMD EPYC, Intel Xeon).", "relaxation of the lowest candidates by B3LYP-D4 in C-PCM water, in PySCF, 5 runs (2 to 12 atoms): 12 to 158 s each on 4 vCPUs (AMD EPYC).", "vibrations by B3LYP-D4 in C-PCM water, in PySCF, 5 runs (2 to 12 atoms): 7 to 219 s each on 4 vCPUs (AMD EPYC).", "search by a learned potential (OrbMol-v2) plus a model of solvation, 3 runs (2 to 7 atoms): 11 to 128 s each on 4 vCPUs (AMD EPYC)."]}